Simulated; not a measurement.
{"formula": "GdAgSe2", "space_group": "I4_1md", "property": "infrared spectrum", "method": {"name": "r²SCAN+rVV10, from the harmonic vibrations at Γ and the Born charges, with those charges from Berry phases, and with the electronic permittivity in PBEsol", "program": "dft", "known_error": "In our tests of r²SCAN on 200 measured infrared and Raman lines of 41 crystals, half of the frequencies were within 1.6% and nine in ten within 7%, soft ones worst, but no intensity was compared with a measurement; none of those tests was on a magnet."}, "notes": ["By symmetry, the optical modes are 4B1, seen in Raman spectra alone; and 3A1 + 7E, seen in both Raman and infrared spectra.", "Only a few kinds of bond are examined in naming a mode's motion, so it may also stretch others.", "The magnetic order has less symmetry than the atoms, and the modes are averaged over its domains, so any splitting that it causes is left out.", "The lines are at their harmonic, transverse frequencies, and a negative one is imaginary. Stability away from Γ wasn't calculated. Intensities are areas, averaged over directions and for a mole of the formula as it's written. A relative one has the largest as 100, and is null where symmetry forbids the line. Brackets give the direction of the field that is absorbed. Only the main shares of the kinetic energy are given.", "The remaining notes are on the crystal's structure and ground state.", "r²SCAN+rVV10 can choose the wrong magnetic order, or give one to a crystal that really has none."], "caution": "Some of these results are doubtful; see the notes after them.", "values": {"infrared_active_lines": 10, "strongest_line_cm-1": 177, "its_intensity_km_per_mol": 421, "total_intensity_km_per_mol": 1074, "highest_polar_longitudinal_frequency_cm-1": 206, "lines": [{"frequency_cm-1": -19, "symmetry": "E (⊥ c)", "relative_intensity": 0, "raman_active": true, "kinetic_energy": "Ag 75%"}, {"frequency_cm-1": -12, "symmetry": "E (⊥ c)", "relative_intensity": 0, "raman_active": true, "kinetic_energy": "Ag 63%, Gd 21%, Se 16%"}, {"frequency_cm-1": 37, "symmetry": "B1", "relative_intensity": null, "raman_active": true, "kinetic_energy": "Ag 96%"}, {"frequency_cm-1": 39, "symmetry": "A1 (∥ c)", "relative_intensity": 4, "raman_active": true, "kinetic_energy": "Ag 74%"}, {"frequency_cm-1": 56, "symmetry": "E (⊥ c)", "relative_intensity": 0, "raman_active": true, "kinetic_energy": "Gd 82%, Se 18%"}, {"frequency_cm-1": 94, "symmetry": "B1", "relative_intensity": null, "raman_active": true, "kinetic_energy": "Gd 66%, Se 31%"}, {"frequency_cm-1": 95, "symmetry": "E (⊥ c)", "relative_intensity": 66, "raman_active": true, "kinetic_energy": "Se 75%, Ag 16%", "motion": "stretches Ag–Se"}, {"frequency_cm-1": 105, "symmetry": "E (⊥ c)", "relative_intensity": 20, "raman_active": true, "kinetic_energy": "Se 77%, Ag 20%", "motion": "stretches Ag–Se"}, {"frequency_cm-1": 134, "symmetry": "A1 (∥ c)", "relative_intensity": 60, "raman_active": true, "kinetic_energy": "Se 51%, Gd 49%", "motion": "stretches Gd–Se"}, {"frequency_cm-1": 139, "symmetry": "A1 (∥ c)", "relative_intensity": 2, "raman_active": true, "kinetic_energy": "Se 99%"}, {"frequency_cm-1": 142, "symmetry": "B1", "relative_intensity": null, "raman_active": true, "kinetic_energy": "Se 93%", "motion": "stretches Gd–Se"}, {"frequency_cm-1": 163, "symmetry": "B1", "relative_intensity": null, "raman_active": true, "kinetic_energy": "Se 74%, Gd 25%", "motion": "stretches Gd–Se"}, {"frequency_cm-1": 177, "symmetry": "E (⊥ c)", "relative_intensity": 100, "raman_active": true, "kinetic_energy": "Se 79%, Gd 20%", "motion": "stretches Gd–Se"}, {"frequency_cm-1": 186, "symmetry": "E (⊥ c)", "relative_intensity": 3, "raman_active": true, "kinetic_energy": "Se 83%, Gd 17%", "motion": "stretches Gd–Se"}]}, "structure": {"cell": {"a": 5.7, "c": 12.107}, "sites": [["Ag", "4a", 0, 0, 0], ["Gd", "4a", 0, 0, 0.4749], ["Se", "4a", 0, 0, 0.2359], ["Se", "4a", 0, 0, 0.712]], "relaxed_in": "r²SCAN+rVV10", "starting_structure": "a calculated one from the Materials Project"}, "ground_state": {"method": "r²SCAN+rVV10", "program": "dft", "energy_above_hull_meV_per_atom": 38, "magnetic_order": "antiferromagnetic"}, "notes_on_the_results": {"notes": ["Those differ slightly, which adds to the error of any difference between the runs, and can by itself fail a check.", "HSE06 gave no electronic permittivity. The response to a field didn't converge with the k-points of our usual mesh, and no finer one was run. So PBEsol stood in for HSE06. In our tests PBEsol+U's value was 8 to 34% above HSE06's in seven magnets, and 81% in one with a narrow gap, so it doesn't compare well with another crystal's in HSE06.", "The Born charges, as means over directions and each element's atoms, are 1.46 for Ag, 4.31 for Gd and −2.89 for Se. A line's dipole needn't follow from the mean Born charges, since their principal values run from −4.10 to −2.04 for Se.", "The lowest vibration at Γ, at 19i cm⁻¹, is too near zero to tell whether the crystal would distort.", "The remaining notes are on the crystal's structure and ground state.", "The crystal lies 38 meV per atom above another structure of this formula, one from Alexandria in space group P-42_1m.", "At its size, the gap in r²SCAN+rVV10 is typically 20 to 40% too narrow, by our tests, and can be under half the real one."]}, "run_times": {"this_property": ["r²SCAN+rVV10 finite-difference Γ-point phonons with their ground state (16 atoms, 60 k-points, spin-polarised): 12 min on 16 vCPUs (AMD EPYC).", "r²SCAN+rVV10 single point with Berry-phase polarisation, 25 runs (16 atoms, 5×5×5 k-mesh, spin-polarised): 36 to 95 s each on 16 vCPUs, summing to 33 min.", "HSE06 single point (16 atoms, 3×3×3 k-mesh, spin-polarised): 81 s on 16 vCPUs (AMD EPYC).", "HSE06 DFPT permittivity and Born charges with their ground state (16 atoms, 3×3×3 k-mesh, spin-polarised): 36 min on 32 vCPUs (AMD EPYC).", "PBEsol single point (16 atoms, 36 k-points, spin-polarised): 23 s on 4 vCPUs (AMD EPYC).", "PBEsol single point (16 atoms, 90 k-points, spin-polarised): 27 s on 16 vCPUs (AMD EPYC).", "PBEsol single point with band energies, 3 runs (16 atoms, 90 k-points, spin-polarised): from 26 s (bands at 20 k-points) to 85 s (bands at 121 k-points) on 16 vCPUs (AMD EPYC), summing to 2.4 min.", "PBEsol DFPT permittivity and Born charges with their ground state (16 atoms, 90 k-points, 6×6×6 k-mesh for the density and further k-points of its own for the field's response, spin-polarised): 5.4 min on 32 vCPUs (AMD EPYC).", "r²SCAN+rVV10 finite-difference Γ-point phonons with their ground state (16 atoms, 240 k-points, spin-polarised): 2.4 h on 16 vCPUs (AMD EPYC).", "Together these used 73 vCPU-hours."]}}